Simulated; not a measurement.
{"property": "migration barrier, by several methods", "host": "Cu2O", "host_structure": "cuprite", "defect": "interstitial Ni", "charge": 1, "unpaired_electrons": 1, "definition": "The highest point of the lowest path that was found on which the guest can travel without end in at least one direction, counted from the defect's lowest form (a form is a relaxed local minimum), at a fixed charge and spin. As for diffusion in equilibrium, the path needn't pass through that form, though a guest that starts there has to get out of it first. The guest may take a host atom's site while that atom stays beside it (within 3.3 Å for the lowest form, unless the path has a lower one, and about 4.7 Å on the way, or 0.3 Å more in the larger cell). It leaves out the energy to form the defect, and any trapping at others. That path is r²SCAN's, for travel in all three dimensions. A rough first look in r²SCAN tried the charges +2, +1 and 0. This one was taken as the lowest of those over part of the gap. It needn't be the stable one at a given Fermi level.", "in_every_method": "The structures are r²SCAN's, in fixed supercells on the host's r²SCAN lattice, and the other methods' values are at those. A method shares the doubts of those that it builds on. There is no zero-point, thermal or spin–orbit term, and the two functionals have no added dispersion term. The number of unpaired electrons is held. A charged cell has a uniform background, and no correction, which would nearly cancel in a barrier.", "check_against_measurements": "The only measured barriers of interstitials in oxides were of H, Li and He in TiO₂, SnO₂ and In₂O₃. The methods agreed far better with each other than with those. The search can miss a lower form or path, which no later method would mend, and a measured barrier can include trapping or be along a harder direction.", "methods": [{"method": "r²SCAN", "program": "dft", "how": "Plane-wave PAW DFT, on the host's r²SCAN lattice, with the supercell fixed and all atoms free. Forms were relaxed from many starts and joined by climbing-image elastic bands, in r²SCAN at 420 eV, in 96 sites with one mean-value k-point. The search then went on from its low forms and hops in 192 sites with one mean-value k-point. In all it took 89 relaxations and 59 bands in r²SCAN. r²SCAN's barrier is from single points on the deciding structures, at 520 eV with 2×2×2 k-points. Those runs were made earlier, and aren't among the times below.", "known_error": "It missed 5 measured barriers in oxides by 0.42 eV on average (at worst 1.16 too low).", "barrier_eV": 0.57}, {"method": "HSE06", "program": "dft", "how": "r²SCAN's value, plus the change from r²SCAN to HSE06 in self-consistent single points, in 96 sites at 520 eV with one mean-value k-point.", "known_error": "It missed 5 measured barriers in oxides by 0.44 eV on average (at worst 1.17 too low).", "barrier_eV": 0.34}, {"method": "RPA+ on r²SCAN's orbitals", "program": "dft", "how": "r²SCAN's value, plus the change from r²SCAN to exact exchange with random-phase correlation and a local short-range correction, evaluated once on r²SCAN's orbitals. That is for the whole cell of 96 sites at 500 eV, without the cores' correlation, at the one k-point (½, ½, 0).", "known_error": "It missed 5 measured barriers in oxides by 0.47 eV on average (at worst 1.16 too low). Another k-point moved its change by up to 0.24 eV in a test with a small gap, and by 0.03 or less in four others.", "doubts": ["Some of these results are doubtful; see the notes after them."], "barrier_eV": 0.44, "each_run_with_its_scf": ["84.9 minutes on 60 vCPUs, with 56 GiB", "123.4 minutes on 60 vCPUs, with 56 GiB"], "notes_on_the_results": {"doubts": ["r²SCAN's gap at that k-point is only 0.39 eV in one structure, and the RPA is unsure at small gaps."]}}, {"method": "RPA+ on HSE06's orbitals", "program": "dft", "how": "HSE06's value, plus the change from HSE06 to exact exchange with random-phase correlation and a local short-range correction, evaluated once on HSE06's orbitals. That is for the whole cell of 96 sites at 500 eV, without the cores' correlation, at the one k-point (½, ½, 0).", "known_error": "It missed 5 measured barriers in oxides by 0.47 eV on average (at worst 1.16 too low). Other k-points moved its change by up to 0.05 eV in five hops in Si and Ge.", "barrier_eV": 0.3, "each_run_with_its_scf": ["141.2 minutes on 60 vCPUs, with 77 GiB", "148.0 minutes on 60 vCPUs, with 77 GiB"]}, {"method": "CCSD(T) embedded in RPA+", "program": "dft", "how": "The value in RPA+ on HSE06's orbitals, plus the change when coupled cluster with singles, doubles and perturbative triples replaces it for 59 electrons on and around 1 Ni, 1 Cu and 3 O, in the same cell and at the same k-point. It keeps about 8 to 11 virtual natural orbitals for each occupied one, with an MP2 correction for more. The rest of the crystal stays in RPA+.", "known_error": "It missed 5 measured barriers in oxides by 0.46 eV on average (at worst 1.13 too low). A larger region or more virtual orbitals moved it by up to 0.03 eV in five simple closed-shell hops.", "doubts": ["Some of these results are doubtful; see the notes after them."], "barrier_eV": 0.35, "each_run_with_its_scf_and_rpa": ["301.1 minutes on 60 vCPUs, with 90 GiB", "235.2 minutes on 60 vCPUs, with 92 GiB"], "notes_on_the_results": {"doubts": ["The program warned of embedding_open_shell_cut, as given below."]}}], "warnings_in_those_runs": {"correlation_precision": "With these settings, the correlated method runs partly below double precision.", "embedding_open_shell_cut": "Energy differences, such as spin gaps, can be wrong by several tenths of an eV."}, "structures": {"about": "r²SCAN's places in the smaller cell, in Å, of the atoms near the change, at the minimum and then at the saddle, where like atoms are paired by nearness. The saddle needn't lie beside the minimum, so the arrows needn't show a single hop, and an atom's periodic image may be nearer to the guest than the place that is shown. A star marks CCSD(T)'s region.", "unit_cell_ang": [[4.246, 0.0, 0.0], [0.0, 4.246, 0.0], [0.0, 0.0, 4.246]], "supercell_ang": [[8.491, 0.0, 8.491], [0.0, 8.491, 8.491], [-8.491, 0.0, 8.491]], "atoms": ["Ni* 0.00 0.00 0.00 → -0.89 -0.51 0.34", "Cu* -2.41 0.13 -0.09 → -2.91 0.59 -0.16", "O* -3.23 -1.06 1.07 → -3.01 -1.01 0.97", "O* 1.10 -1.10 1.08 → 0.97 -1.06 1.00", "O* -1.09 1.11 -1.08 → -1.04 0.97 -0.99", "Cu -4.24 2.12 -0.01 → -4.47 2.33 -0.01", "Cu 0.12 -2.41 0.09 → 0.24 -2.54 -0.04", "Cu -0.11 0.13 -2.38 → -0.01 -0.03 -2.17", "Cu 0.12 -0.11 2.38 → 0.20 0.02 2.42", "Cu 2.41 -0.11 0.10 → 2.12 -0.02 -0.01", "Cu -0.11 2.41 -0.09 → 0.00 2.14 0.00", "Cu -4.24 0.02 -2.11 → -4.35 0.08 -2.11", "Cu -2.17 2.18 -2.16 → -2.07 2.06 -2.09", "Cu -2.12 -2.10 2.10 → -2.04 -2.09 2.10", "Cu -4.27 -0.01 2.14 → -4.13 -0.02 2.09", "O -5.32 1.08 -1.07 → -5.44 1.15 -1.06", "Cu -2.10 2.11 2.10 → -2.20 2.13 2.07", "Cu -4.27 -2.13 0.00 → -4.15 -2.10 -0.01", "O -3.17 3.18 1.05 → -3.28 3.26 1.07", "Cu -2.11 -2.12 -2.10 → -2.10 -2.13 -2.06", "O -1.07 -3.23 -1.07 → -1.06 -3.33 -1.12", "O -1.05 1.07 3.20 → -1.13 1.11 3.18"]}, "run_times": ["r²SCAN single point, in the DFT code, 2 runs (97 atoms): 49 to 59 s each on 16 vCPUs (AMD EPYC).", "HSE06 single point, in the DFT code, 2 runs (97 atoms): 415 to 460 s each on 16 vCPUs (AMD EPYC).", "RPA+ single point on r²SCAN's orbitals, in the DFT code, 2 runs (97 atoms): 5,097 to 7,405 s each on 60 vCPUs (AMD EPYC, Intel Xeon).", "RPA+ single point on HSE06's orbitals, in the DFT code, 2 runs (97 atoms): 8,474 to 8,882 s each on 60 vCPUs (Intel Xeon).", "CCSD(T) within RPA+ single point on HSE06's orbitals, in the DFT code, 2 runs (97 atoms): 14,110 to 18,070 s each on 60 vCPUs (AMD EPYC, Intel Xeon)."]}